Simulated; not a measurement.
{"formula": "CaPdPtGa2", "space_group": "I-4m2", "property": "optical response and colour of a metal", "method": {"name": "r²SCAN", "program": "dft", "known_error": "In our tests on 21 metals, its reflectance near 633 nm missed the measured one by 4 percentage points in the median, but by 19 to 28 in copper, TiN and AuAl₂, and in an earlier test by 38 in VN."}, "notes": ["The spectrum is that of independent particles, without local fields or spin–orbit coupling. The free electrons' damping isn't calculated, but taken as 0.1 eV. The transitions between bands are smeared by 0.1 eV, and their lifetimes, which would smooth peaks and dips, are left out.", "A reflectance is a flat surface's at normal incidence, and the colour is that of its mirror reflection in daylight. They and ε are means over polarisations. The film is free-standing and has that mean ε, and the sunlight is AM1.5G. The sphere is far smaller than the wavelength, and a value for a range is a mean over photon energy.", "The lowest plasmon is taken as the first energy at which ε₁ rises through zero with an ε₂ under 2, or under 5 if that zero is sharp. The strongest peak of energy loss can lie far higher."], "structure": {"cell": {"a": 4.184, "c": 10.626}, "sites": [["Ca", "2a", 0, 0, 0], ["Pd", "2c", 0, 0.5, 0.25], ["Pt", "2d", 0, 0.5, 0.75], ["Ga", "4e", 0, 0, 0.3795]], "relaxed_in": "r²SCAN", "starting_structure": "a calculated one from the Alexandria database"}, "values": {"unscreened_plasma_energy_of_free_electrons_eV": 4.72, "least_unscreened_plasma_energy_over_polarisations_eV": 4.51, "polarisation_of_plasmon_and_onset": "along c", "lowest_plasmon_eV": 3.09, "interband_onset_eV": null, "width_of_clear_window_above_plasmon_eV": 0.0, "reflectance_percent": {"450 nm": 54, "550 nm": 67, "633 nm": 70, "650 nm": 71}, "permittivity_at_633_nm": {"ε1": -12, "ε2": 13}, "interband_ε2": {"0.5 eV": 90, "0.75 eV": 65, "1 eV": 38, "1.25 eV": 28, "1.5 eV": 21, "2 eV": 12, "3 eV": 5.7, "5 eV": 6.0}, "plasmonic_quality_−ε1/ε2_at_633_nm": 0.91, "colour_CIELAB": {"L*": 85, "a*": -2, "b*": 11, "C*": 11}, "sunlight_absorbed_by_an_opaque_piece_percent": 31, "daylight_through_a_10_nm_film_percent": 36, "width_of_hyperbolic_range_eV": 0.0, "absorption_of_a_small_sphere_in_water_um2_per_um3": {"400 to 700 nm": 31, "700 to 1350 nm": 4.2}, "mean_interband_ε2_from_800_to_2500_nm": 45}, "ground_state": {"method": "r²SCAN", "program": "dft", "energy_above_hull_meV_per_atom": 57, "magnetic_order": "none"}, "notes_on_the_results": {"notes": ["The free electrons' plasma energy is 4.72 eV (4.5 across c and 5.1 along c). The plasmon is given for light polarised along c, where the crystal conducts best. With the transitions between bands, the lowest plasmon lies at 3.09 eV, where that polarisation's ε₁ rises through zero and ε₂, with the free electrons' part, is 2.8. With such a loss a zero counts only if its width is under a fifth of its energy, and this one's width is 0.50 eV. By axis, the lowest plasmons are: none under 8 eV (a zero at 4.60 eV is too damped) across c and 3.09 eV along c.", "Up to 8 eV, the mean ε₂ of the transitions between bands has a local peak of 6.9 at 5.5 eV. For light polarised along c, the ε₂ of the transitions between bands is already over 1 at 0.3 eV, the lowest energy that is looked at, so no onset is given. It is over 1 at the plasmon, so no clear window, in which it would stay under 1, opens there.", "At 633 nm, depending on the polarisation, it reflects 68% across c and 74% along c, a contrast of 6 points.", "Between 0.5 and 5 eV, a small sphere of it in water absorbs with its most prominent peak at 2.83 eV, where its cross-section for each volume is 58 μm² per μm³ and ε is −2.6 + 3.2i for the polarisation that absorbs most. The sphere's plasmon needs ε₁ near −3.5 and a small ε₂.", "From 3.10 eV to 4.59 eV, ε₁ is negative for one polarisation and positive for another, and that is the widest of several such stretches. But to count as hyperbolic it has to be larger in size than ε₂ in both, and no such range is 0.05 eV wide. Within that stretch it comes nearest at 3.21 eV, where ε is −2.5 + 6.9i across c and 1.2 + 3.2i along c.", "The remaining notes are on the crystal's structure and ground state.", "The crystal lies 57 meV per atom above another structure of this formula, one from OQMD in space group P4/nmm."]}, "run_times": {"this_property": ["r²SCAN single point with independent-particle optics (5 atoms, 800 k-points, 400-point k-mesh for the optics, 81 bands, k·p interpolation between the k-points): 60 s on 4 vCPUs (Intel Xeon)."]}}